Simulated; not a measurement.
{"formula": "Ba3YbRuIrO9", "space_group": "P6_3mc", "property": "Mössbauer parameters", "of": {"nucleus": "193Ir"}, "method": {"name": "r²SCAN", "program": "dft", "known_error": "These runs use the DFT code's usual PAW data, as the ground state did."}, "notes": ["The hyperfine field rests on the calculated magnetic order, leaves out its orbital and dipolar parts, which can be as large, and isn't given as a value. It has hardly been tested at this nucleus, and may be several times off.", "Spin–orbit coupling is left out, which can move the gradients at and beside Yb and Ir. In our tests it moved some heavy elements' by next to nothing, and Bi's in Bi₂Se₃ by over half.", "The gradients are those of the magnetic state, whose order, uneven filling of the orbitals or slight distortion can give a site a gradient or an asymmetry that the structure's symmetry forbids.", "The gradient at Ir depends on how its open d shell is filled, which spin–orbit coupling, left out here, can change. In our tests on four salts of Fe with nearly degenerate d orbitals, the splittings were mostly 1.6 to 3 times too large.", "The remaining notes are on the crystal's structure and ground state.", "r²SCAN binds trivalent Yb too weakly, by about 0.6 eV for each Yb atom beyond its usual error, and divalent YbCl₂ by 0.4, in our tests against measurement. It also puts Yb's filled 4f levels too high, which narrows the gap of a compound of divalent Yb or closes it.", "Beside the open 4f shell of trivalent Ce, Eu or Yb, the gap in r²SCAN usually opens at the 4f levels, and was 4 to 8 times too narrow in our tests on five oxides.", "The magnetic orders were compared without spin–orbit coupling, which is strong on Ru, and can change which is lowest.", "r²SCAN can choose the wrong magnetic order, or give one to a crystal that really has none."], "caution": "The crystal's structure or ground state is in some doubt; see the notes after the results.", "structure": {"cell": {"a": 5.864, "c": 14.446}, "sites": [["Ba", "2a", 0, 0, 0], ["Ba", "2b", "1/3", "2/3", 0.1549], ["Ba", "2b", "1/3", "2/3", 0.84], ["Yb", "2a", 0, 0, 0.2488], ["Ru", "2b", "1/3", "2/3", 0.4125], ["Ir", "2b", "1/3", "2/3", 0.5862], ["O", "6c", 0.176, 0.824, 0.3384], ["O", "6c", 0.1757, 0.8243, 0.6652], ["O", "6c", 0.4899, 0.5101, 0.4982]], "relaxed_in": "r²SCAN", "starting_structure": "a calculated one from the Alexandria database"}, "values": {"sites": {"Ir": {"isomer_shift_mm_per_s": -0.58, "quadrupole_splitting_mm_per_s": 5.55, "Vzz_1e21_V_per_m2": 35.8, "asymmetry": 0.17, "Vzz_axis": "along c", "contact_hyperfine_field_T": null}}}, "ground_state": {"method": "r²SCAN", "program": "dft", "energy_above_hull_meV_per_atom": 0, "magnetic_order": "antiferromagnetic"}, "notes_on_the_results": {"notes": ["The parameters are for atoms at rest. Velocities are for the γ ray of 73 keV. The splitting has the sign of eQVzz, for the ground level's tabulated quadrupole moment Q of +751 mb (Stone, IAEA, INDC(NDS)-0833, 2021).", "At Ir the calculation gives a contact hyperfine field of size 11.0 T.", "By Löwdin's projections in the DFT code, Ir's d orbitals hold 6.98 electrons, and dxy + dx²−y² − (dxz + dyz)/2 − dz² is +0.49, with z along the axis of Vzz. These counts move charge from anions to cations, so they compare only between sites with like neighbours, and to about 0.03 electron. A positive imbalance makes Vzz more positive, but uneven p orbitals, which aren't counted, often outweigh it.", "The isomer shift is against Ir metal, from the density at the nucleus by a straight line that is fitted to the measured shifts of 7 sites. So few sites make the known error itself unsure, and five of them are complex ions, which we calculated in salts of our own choice.", "The remaining notes are on the crystal's structure and ground state.", "In its magnetic order, a distortion shifts atoms by up to 0.02 Å, which is averaged out in the structure that is given.", "The ground state's band edges weren't searched for again with spin–orbit coupling, so its gap with that may be too wide."]}, "run_times": {"this_property": ["r²SCAN single point with electric field gradients (60 atoms, 200 k-points, spin-polarised): 7.8 min on 16 vCPUs (Intel Xeon).", "r²SCAN single point (60 atoms, 200 k-points, spin-polarised): 86 min on 16 vCPUs (Intel Xeon).", "Together these used 25 vCPU-hours."]}}